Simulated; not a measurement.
{"property": "core-level binding energies and their shifts (XPS)", "surface": "bare C54-TiSi₂(001)", "species": "benzotriazole (benzotriazole), adsorbed whole. 2 of its N are each bonded to 1 Ti of the surface; 1 of its N is bonded to 1 Si of the surface.", "structure_from": "r²SCAN+rVV10 in our DFT code relaxed it, after a search with a learned potential. It's the lowest structure found in which the adsorbate stays whole, and its reactions, which may lead lower, weren't searched for. In that functional it lies at -2.34 eV from the clean slab and the free adsorbate.", "series": ["Core levels after adsorption of aromatic rings on bare C54-TiSi₂(001), changing the ring", "Core levels after adsorption of benzotriazole on bare silicides and aluminides, changing the compound"], "slab": "The slab was cut from the bulk crystal, with 4 atomic layers. The lowest 2 are held at the bulk's places. Here its cell has 32 Ti, 64 Si, 6 C, 3 N and 5 H in all, on 1.57 nm², which makes 0.64 of the added species per nm². This four-layer slab takes a slight (2×1) distortion, which is calculated and not a measured one. The clean face is metastable, as a rearranged form of a slab of 96 atoms lies about 1.1 eV lower in r²SCAN+rVV10.", "definition": "A binding energy is the energy that takes one electron out of that atom's core shell, with the other electrons relaxed and the nuclei held, as in the main line of an X-ray photoelectron spectrum (XPS). It counts from the Fermi level. For a shift from a gas, the clean face's work function is added. A shift is this line less the other, so that a positive one is a higher binding energy. Its initial-state part is the change in the depth of the shell's Kohn–Sham level without a hole, and its final-state part is the rest, which is negative where the hole is better screened. Satellites, multiplets and vibrations are left out.", "method": "Plane-wave PAW DFT in VASP 6.6.1, in r²SCAN, RPBE and PBEsol, all on that one structure, with a cutoff of 450 eV, real-space projectors, Gaussian smearing of 0.15 eV, a Γ-centred 3×3 mesh, and the Coulomb kernel cut off across the vacuum. The PAW files are Ti_sv, Si_GW, C, N_GW and H. Each energy is the difference of two self-consistent total energies, with and without the hole (ΔSCF). The hole is spherical and has no spin, and the rest of the core is frozen. The runs have no spin. The electron goes to the Fermi level. Our own classical correction, for a charge and its mirror image with the calculated dipole, takes out the repulsion of the hole's periodic images. Charges are Bader's, from critic2, and count the hole's own. They're only a rough guide to a shift, since a hole makes its atom's basin swell, and the border between two atoms of one element moves easily. So a species' gain of Bader electrons overstates what the hole draws from the slab, most of all where its atom is bonded to the surface. A bond here is a distance within about 0.4 Å of the sum of two covalent radii.", "scale": "The calculation gives only differences, so each functional is made to match one measured line of each element, which no shift depends on: N 1s at 405.52 eV in NH3 gas (as given by Jana and Herbert, 2023); C 1s at 290.84 eV in CH4 gas (as given by Wang and Chong, 2025); Ti 2p3/2 at 453.8 eV from the Fermi level in titanium (as given by the X-Ray Data Booklet); Si 2p3/2 at 107.1 eV in SiH4 gas (our estimate from the 107.3 eV that Ozaki et al., 2016 give for Si 2p, which we take for the doublet's centre).", "known_errors": "Our lab check was on faces of metals, clean and with atoms or small molecules. r²SCAN missed 19 measured shifts of the substrate's own top atoms by 0.07 eV on average, or 20% of their mean size (RPBE by 0.06 eV and PBEsol by 0.06 eV), and by 0.1 at most, and had the right sign in 15 of the 15 of 0.2 eV or more. It missed 34 binding energies by 0.20 eV on average, or 0.05% (RPBE by 0.26 eV and PBEsol by 0.27 eV), and by 0.7 at most. In a change of those from one species or surface to another it missed by 0.29 eV, or 23% of the changes' mean size. That met our own marks. It had no case like this one, with such a species on this sort of substrate, so these values' errors may be larger. The scale of Ti is set in a metallic crystal, and carries over to other materials less well. On such scales r²SCAN's binding energies of gases were off from measurements by -0.1 to +0.1 eV for Sn, -1.2 to -0.3 eV for Ti, -1.1 to -0.3 eV for Cr, +0.3 to +0.4 eV for Fe and +0.2 to +0.9 eV for Co (at most 0.3%), and no other element was tested. A distance between such a line and another element's has that error too, and shifts between like compounds should be surer. On the molecules by which we chose the PAW files, r²SCAN's shifts differed on average from those of all-electron PySCF, whose whole core relaxes, by 0.04 eV for N (1%; 8 molecules; 0.02 eV in the final-state part alone), 0.05 eV for C (1%; 10 molecules; 0.03 eV in the final-state part alone), 0.09 eV for Ti (3%; 3 molecules; 0.10 eV in the final-state part alone) and 0.18 eV for Si (7%; 6 molecules; 0.11 eV in the final-state part alone). In tests on Al, Cu or Ru, a line moved by 0.02 eV on average and 0.07 at most with the holes twice as far apart, at the same coverage (6 holes, in PBEsol); by 0.01 eV on average and 0.02 at most with a finer k-mesh (6 holes, in PBEsol); by 0.04 eV on average and 0.14 at most with a cutoff of 600 eV and exact projectors (6 holes, in r²SCAN). At the top of a tall species the holes' distance moved one by 0.11 eV. No thicker slab of a metal was tested. No shift of a surface species from a free molecule was checked against measurements, and such a one also has the error of the face's vacuum level. The lines are for this coverage, and include the field of the species in the other cells. In three PBEsol tests outside metals, a quarter of the coverage moved a line by 0.14 to 0.37 eV, or 14 to 27% of the species' change to the vacuum level. A line also depends on its structure: bonds 0.02 Å shorter moved one molecule's Hf 4f by 0.22 eV.", "substrate": {"about": "Its own lines are of a hole in a supercell of 108 atoms of the bulk crystal, at the slab's calculated lattice. The scales' crystals have lattices of their own, so even a pure metal's line can differ a little from the one that sets its scale.", "binding_energy_eV": {"Ti 2p3/2": {"r²SCAN": 453.35, "RPBE": 453.39, "PBEsol": 453.36}, "Si 2p3/2": {"r²SCAN": 98.97, "RPBE": 99.08, "PBEsol": 99.16}}, "clean_face's_work_function_eV": {"r²SCAN": 3.76, "RPBE": 3.66, "PBEsol": 3.84}, "work_function_with_the_species_in_r²SCAN_eV": 3.51}, "lines": [{"line": "N 1s", "atom": "N1", "which_is": "N in benzotriazole, bonded to 2 N, and to Si of the surface", "atoms_like_it_with_itself": 1, "bond_lengths_ang": {"N": [1.4, 1.51], "surface Si": [1.86]}, "height_over_the_clean_face's_outermost_heavy_atom_ang": 1.7, "binding_energy_eV": {"r²SCAN": 399.56, "RPBE": 399.52, "PBEsol": 399.7}, "shifts": [{"from": "free benzotriazole's N bonded to 2 N", "eV": {"r²SCAN": -2.83, "RPBE": -2.82, "PBEsol": -2.68}, "initial-state_part_in_r²SCAN_eV": 0.07, "final-state_part_in_r²SCAN_eV": -2.9}], "in_r²SCAN": {"bader_charge_without_and_with_the_hole_e": [-0.65, -0.67], "species'_gain_of_bader_electrons_with_the_hole": 0.65, "correction_for_the_hole's_images_already_included_eV": 0.0}}, {"line": "C 1s", "atom": "C2", "which_is": "C in benzotriazole, bonded to 2 C and N", "atoms_like_it_with_itself": 2, "bond_lengths_ang": {"C": [1.39, 1.4], "N": [1.39]}, "height_over_the_clean_face's_outermost_heavy_atom_ang": 2.6, "binding_energy_eV": {"r²SCAN": 285.73, "RPBE": 285.62, "PBEsol": 285.76}, "shifts": [{"from": "free benzotriazole's C bonded to N and 2 C (the one at 291.17 eV in r²SCAN, 1.38, 1.40 and 1.41 Å from its heavy neighbours)", "eV": {"RPBE": -1.76}, "initial-state_part_in_r²SCAN_eV": 0.67, "final-state_part_in_r²SCAN_eV": -2.35}], "in_r²SCAN": {"bader_charge_without_and_with_the_hole_e": [0.43, -0.86], "species'_gain_of_bader_electrons_with_the_hole": 0.7, "range_of_the_like_atoms'_initial-state_shifts_from_this_one_eV": [0.0, 0.09], "correction_for_the_hole's_images_already_included_eV": -0.01}}, {"line": "N 1s", "atom": "N3", "which_is": "N in benzotriazole, bonded to C and N, and to Ti of the surface", "atoms_like_it_with_itself": 1, "bond_lengths_ang": {"C": [1.39], "N": [1.4], "surface Ti": [2.16]}, "height_over_the_clean_face's_outermost_heavy_atom_ang": 1.7, "binding_energy_eV": {"r²SCAN": 399.03, "RPBE": 399.02, "PBEsol": 399.22}, "shifts": [{"from": "free benzotriazole's N bonded to N and C", "eV": {"r²SCAN": -2.39, "RPBE": -2.36, "PBEsol": -2.2}, "initial-state_part_in_r²SCAN_eV": 0.86, "final-state_part_in_r²SCAN_eV": -3.25}], "in_r²SCAN": {"bader_charge_without_and_with_the_hole_e": [-0.9, -0.92], "species'_gain_of_bader_electrons_with_the_hole": 0.66, "correction_for_the_hole's_images_already_included_eV": -0.01}}, {"line": "N 1s", "atom": "N4", "which_is": "N in benzotriazole, bonded to H, C and N, and to Ti of the surface", "atoms_like_it_with_itself": 1, "bond_lengths_ang": {"H": [1.02], "C": [1.43], "N": [1.51], "surface Ti": [2.28]}, "height_over_the_clean_face's_outermost_heavy_atom_ang": 2.1, "binding_energy_eV": {"r²SCAN": 400.71, "RPBE": 400.64, "PBEsol": 400.77}, "shifts": [{"from": "free benzotriazole's N bonded to H, C and N", "eV": {"r²SCAN": -2.46, "RPBE": -2.48, "PBEsol": -2.36}, "initial-state_part_in_r²SCAN_eV": 0.15, "final-state_part_in_r²SCAN_eV": -2.61}], "in_r²SCAN": {"bader_charge_without_and_with_the_hole_e": [-0.95, -1.01], "species'_gain_of_bader_electrons_with_the_hole": 0.6, "correction_for_the_hole's_images_already_included_eV": -0.01}}, {"line": "C 1s", "atom": "C5", "which_is": "C in benzotriazole, bonded to H and 2 C", "atoms_like_it_with_itself": 4, "bond_lengths_ang": {"H": [1.08], "C": [1.39, 1.4]}, "height_over_the_clean_face's_outermost_heavy_atom_ang": 4.0, "binding_energy_eV": {"r²SCAN": 284.84, "RPBE": 284.75, "PBEsol": 284.83}, "shifts": [{"from": "free benzotriazole's C bonded to H and 2 C (the one at 290.48 eV in r²SCAN, 1.38 and 1.41 Å from its heavy neighbours)", "eV": {"r²SCAN": -1.88, "RPBE": -1.95, "PBEsol": -1.9}, "initial-state_part_in_r²SCAN_eV": 0.19, "final-state_part_in_r²SCAN_eV": -2.07}], "in_r²SCAN": {"bader_charge_without_and_with_the_hole_e": [0.03, -1.26], "species'_gain_of_bader_electrons_with_the_hole": 0.7, "range_of_the_like_atoms'_initial-state_shifts_from_this_one_eV": [-0.05, 0.17], "correction_for_the_hole's_images_already_included_eV": -0.03}}, {"line": "Ti 2p3/2", "atom": "Ti6", "which_is": "surface Ti bonded to 8 Si, and to N of the species", "atoms_like_it_with_itself": 2, "bond_lengths_ang": {"Si": "2.58 to 2.89", "species N": [2.28]}, "height_over_the_clean_face's_outermost_heavy_atom_ang": 0.0, "binding_energy_eV": {"r²SCAN": 453.97, "RPBE": 453.95, "PBEsol": 453.91}, "shifts": [{"from": "the substrate's own line", "eV": {"r²SCAN": 0.61, "RPBE": 0.55, "PBEsol": 0.55}, "initial-state_part_in_r²SCAN_eV": 0.93, "final-state_part_in_r²SCAN_eV": -0.32}], "in_r²SCAN": {"bader_charge_without_and_with_the_hole_e": [1.31, 0.91], "range_of_the_like_atoms'_initial-state_shifts_from_this_one_eV": [0.0, 0.06], "correction_for_the_hole's_images_already_included_eV": 0.0}}, {"line": "Si 2p3/2", "atom": "Si7", "which_is": "surface Si bonded to 3 Si and 4 Ti, and to N of the species", "atoms_like_it_with_itself": 1, "bond_lengths_ang": {"Si": [2.49, 2.52, 2.62], "Ti": [2.59, 2.63, 2.78, 2.85], "species N": [1.86]}, "height_over_the_clean_face's_outermost_heavy_atom_ang": 0.0, "binding_energy_eV": {"r²SCAN": 99.57, "RPBE": 99.63, "PBEsol": 99.71}, "shifts": [{"from": "the substrate's own line", "eV": {"r²SCAN": 0.59, "RPBE": 0.55, "PBEsol": 0.55}, "initial-state_part_in_r²SCAN_eV": 0.54, "final-state_part_in_r²SCAN_eV": 0.05}], "in_r²SCAN": {"bader_charge_without_and_with_the_hole_e": [0.16, -0.44], "correction_for_the_hole's_images_already_included_eV": 0.0}}], "agreement_of_the_functionals": {"shifts_whose_sign_they_agree_on": 7, "shifts_whose_sign_they_disagree_on": 0, "their_mean_span": "0.10 eV, or 6% of the shifts' mean size"}, "clean_face's_top_atoms'_binding_energies_in_r²SCAN_eV": ["Si bonded to 2 Si and 4 Ti, 0.1 Å deep: 99.04", "Ti bonded to 8 Si, 0.1 Å deep: 453.74", "Ti bonded to 10 Si, 2.2 Å deep: 453.35", "Ti bonded to 10 Si, 2.1 Å deep: 453.68", "Si bonded to 2 Si and 5 Ti, 2.2 Å deep: 99.11"], "structure": {"about": "In Å, with z along the outward normal. The atoms with lines are numbered, and the rest of the species and the slab's nearest atoms follow.", "cell_ang": [[12.547, 0.0, 0.0], [-1.763, 12.492, 0.0], [0.0, 0.0, 22.0]], "atoms": ["N1 0.00 0.00 0.00", "C2 -0.23 2.00 0.97", "N3 0.54 1.29 0.05", "N4 -1.45 0.14 0.40", "C5 -1.04 3.80 2.31", "Ti6 -2.43 0.03 -1.65", "Si7 0.26 -0.70 -1.70", "C -2.23 3.12 2.54", "C -2.45 1.86 1.97", "C -1.44 1.33 1.20", "C -0.02 3.26 1.52", "H -0.89 4.77 2.76", "H -3.00 3.56 3.16", "H -3.39 1.34 2.10", "H -1.66 -0.70 0.95", "H 0.91 3.79 1.35", "Ti 1.88 1.64 -1.61", "Si 0.64 -1.80 -3.90", "Si 2.77 -0.83 -1.74", "Si -0.73 2.36 -1.86", "Si -1.99 -1.29 -3.83", "Ti 1.19 -3.11 -1.77", "Si -3.29 2.48 -1.75", "Si -2.93 1.33 -3.86", "Si -1.51 -2.63 -1.69", "Ti -0.23 0.81 -3.79", "Si -4.28 -1.93 -1.68", "Si -5.13 0.46 -1.68", "Si 1.06 4.31 -1.71", "Si 2.47 0.34 -3.85", "Ti -4.73 -0.73 -3.90"]}, "run_times": ["the ground state of a slab in VASP, in PBEsol and then RPBE and then r²SCAN (110 atoms): 2,146 s on 16 vCPUs (AMD EPYC).", "a core hole of a slab in VASP, in PBEsol and then RPBE and then r²SCAN, 7 runs (110 atoms): 2,704 to 3,597 s each on 16 vCPUs (AMD EPYC, Intel Xeon)."]}